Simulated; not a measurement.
{"material": "ZrO2 with Al on 6.25% of the cation sites and compensating vacancies on 1.56% of the O sites, as a (111) film at +3% biaxial strain", "series": ["Fluorite oxides with 2 Al on cation sites and 1 anion vacancy, in a cell of 32 formula units, as a (111) film at +3% strain: the host changes", "ZrO2 with 2 Al on cation sites and 1 anion vacancy, in a cell of 32 formula units, as a (111) film: the strain changes", "ZrO2 with 2 X on cation sites and 1 anion vacancy, in a cell of 32 formula units, as a (111) film at +3% strain: the element X changes"], "method": "Plane-wave PAW DFT in our DFT code, with static nuclei, in a neutral periodic cell of 32 formula units, Zr30Al2O63. Structures were searched with the learned potential PET-MAD, which also proposed the steps, and relaxed on r²SCAN+rVV10's forces at the k-point (¼, ¼, ¼). Values in r²SCAN, PBEsol and LDA are each relaxed again in that functional, on its own lattice, and HSE06's are single points on the r²SCAN+rVV10 structures. Energies, gaps and charges are taken on four k-points that include Γ, after a search for lower electronic states, which also tries spin in the main method, and in the others if the gap is narrow. A gap is between the last filled and the first empty level there, a defect's included. The smooth cutoff is centred at 570 eV, or 510 eV in HSE06. The film is a bulk cell with no surfaces, whose plane is held at this strain from the same composition's stress-free polar phase (positive is tensile). It can stretch and shear out of that plane. The polar phase's long axis is a, its polar and spacer layers alternate along b, and its polar axis is c. Space groups are those of the pure oxides. Each phase was tested for a plateau by relaxing its atoms further, towards 0.001 eV/Å, and then its cell if they moved, and any fall of over 0.5 meV per formula unit was kept. The cations are in one fixed quasi-random arrangement. Coordinations are Hoppe's effective ones, with their weighted bond lengths. PET-MAD tried each compensating vacancy or guest anion on each site in turn, separately in each stress-free phase. The search for the tetragonal phase leans against forms in which Hf and Zr lose their eighth bond, and of two searches for a sevenfold phase, one that keeps it whole is preferred to one that half collapses. Each rival phase is clamped to the same plane, in the lowest of the orientations that fit it best. The polar phase has the film's named orientation, and is listed again in its own lowest one, which is the fair match for its rivals. Lattices are in the first one's axes. The orientations that are tried follow the pure phase's shape and symmetry, so with dopants or vacancies an untried one can lie lower. The other methods keep the main one's orientations, which needn't be their lowest, as the functionals differ in how far they favour a denser one. A phase that wasn't found may last in an orientation that fits less well. Two cells' levels are lined up by the mean electrostatic potential at their O atoms. There is no vibrational, surface or interface energy.", "known_errors": ["The checks against measurements give mean differences, for r²SCAN+rVV10 unless another method is named. Our marks were set beforehand. A value's is in brackets, and changes between compositions or stresses have to be within 50% of their size, with 80% going the right way.", "The polar phase's lattice constants, against measured ones of HfO2 with Ce, Y or Zr and of ZrO2: 0.6% off on 16 values (mark 1%). This met our marks.", "The HSE06 gap, against a film of Hf0.5Zr0.5O2: 6% too high on 1 value (mark 10%). This met our marks.", "The tetragonal phase's energy over the monoclinic's at 0 K, against the heats of that change in hot HfO2 and ZrO2: 28% too high on 2 values (mark 30%); the change is 98% off. This missed our marks.", "Whether the dopants with which one lab found a high remanent polarisation (Y, La, Sr, Ba, Nd, Sm and Er) favour polar over monoclinic HfO2, at 6.25%, more than those with a low one (Al, Ga, In, Mg, Co and Ni): 42 of 42 pairs go the right way. This met our marks. The order within either group wasn't tested.", "Which way HfO2's phases move with more Y, Sr, Ba, Mg or Ce, against experiment: 5 of 6 go the right way. This met our marks. The wrong one is Mg's.", "Other dopants weren't checked, nor the effects of vacancies or strain.", "VASP's r²SCAN+rVV10 differs by 6% on 23 energies (of 36 meV per formula unit on average).", "In undoped crystals, on 33 energies (of 47 meV per formula unit on average), the differences from the RPA are 6% for r²SCAN+rVV10, 33% for r²SCAN, 13% for PBEsol, 35% for LDA and 50% for HSE06.", "A doped cell's stress-free phases are searched twice, the second time harder. So a lower form may remain.", "Another quasi-random arrangement of the dopants changed 84 energies between phases by 24% on average, and 28 meV per formula unit at most."], "doubts": ["Some of these results are doubtful; see the notes after them."], "energy_over_the_monoclinic_phase_meV_per_formula_unit": {"antipolar orthorhombic (Pbca)": {"r²SCAN+rVV10": 62.9, "r²SCAN": 71.7, "PBEsol": 68.4, "LDA": 59.9, "HSE06": 76.8, "methods_agree_on_the_sign": "yes"}, "tetragonal (P4₂/nmc)": {"r²SCAN+rVV10": 5.1, "r²SCAN": 9.6, "PBEsol": 15.0, "LDA": 5.8, "HSE06": 12.0, "methods_agree_on_the_sign": "yes"}}, "lowest_of_these": {"r²SCAN+rVV10": "monoclinic", "r²SCAN": "monoclinic", "PBEsol": "monoclinic", "LDA": "monoclinic", "HSE06": "monoclinic"}, "phases": {"polar orthorhombic (Pca2₁)": {"search": "PET-MAD relaxed 1 start, of which 0 kept this phase, and r²SCAN+rVV10 refined 1.", "not_found": "In r²SCAN+rVV10 it distorted past our own limits for counting it as that phase, or changed its variant. It ended 0.26 Å rms from the pure polar phase, with 3 atoms over 0.7 Å from its sites, and 28% of the way to the monoclinic phase. That end lies at +10.0 meV per formula unit from the monoclinic phase."}, "monoclinic (P2₁/c)": {"search": "PET-MAD relaxed 19 starts, of which 19 kept this phase, and r²SCAN+rVV10 refined 2.", "r²SCAN+rVV10": {"a_b_c_A": [5.155, 5.315, 5.002], "angles_deg": [91.1, 95.6, 91.5], "volume_per_cation_site_A3": 34.08, "by_element": {"Al": {"coordination": 4.8, "bond_A": 1.897, "bader_charge_e": 2.59}, "Zr": {"coordination": 6.6, "bond_A": 2.137, "bader_charge_e": 2.68}, "O": {"coordination": 3.3, "bond_A": 2.118, "bader_charge_e": -1.36}}, "mean_stress_in_the_plane_GPa": -0.2}, "r²SCAN": {"a_b_c_A": [5.18, 5.321, 5.016], "angles_deg": [91.1, 95.5, 91.6]}, "PBEsol": {"a_b_c_A": [5.142, 5.311, 4.982], "angles_deg": [91.1, 95.6, 91.4]}, "LDA": {"a_b_c_A": [5.088, 5.282, 4.942], "angles_deg": [91.0, 95.7, 91.4]}, "gap_eV": {"r²SCAN+rVV10": 4.25, "r²SCAN": 4.27, "PBEsol": 3.75, "LDA": 3.73, "HSE06": 5.36}, "lowest_sites_found": [{"what": "anion vacancy", "bonded_sites": ["Al", "Zr", "Zr"], "nearest_dopant_A": 2.1}]}, "antipolar orthorhombic (Pbca)": {"search": "PET-MAD relaxed 20 starts, of which 20 kept this phase, and r²SCAN+rVV10 refined 4.", "r²SCAN+rVV10": {"a_b_c_A": [5.315, 5.104, 5.123], "angles_deg": [92.1, 92.2, 92.1], "volume_per_cation_site_A3": 34.67, "by_element": {"Al": {"coordination": 4.0, "bond_A": 1.847, "bader_charge_e": 2.58}, "Zr": {"coordination": 6.6, "bond_A": 2.157, "bader_charge_e": 2.69}, "O": {"coordination": 3.2, "bond_A": 2.133, "bader_charge_e": -1.36}}, "mean_stress_in_the_plane_GPa": 8.9}, "r²SCAN": {"a_b_c_A": [5.329, 5.119, 5.134], "angles_deg": [92.1, 92.3, 92.1]}, "PBEsol": {"a_b_c_A": [5.302, 5.093, 5.11], "angles_deg": [92.2, 92.2, 92.1]}, "LDA": {"a_b_c_A": [5.251, 5.054, 5.074], "angles_deg": [92.2, 92.1, 92.1]}, "gap_eV": {"r²SCAN+rVV10": 4.07, "r²SCAN": 4.07, "PBEsol": 3.57, "LDA": 3.61, "HSE06": 5.19}, "lowest_sites_found": [{"what": "anion vacancy", "bonded_sites": ["Al", "Zr", "Zr"], "nearest_dopant_A": 2.1}]}, "tetragonal (P4₂/nmc)": {"search": "PET-MAD relaxed 19 starts, of which 19 kept this phase, and r²SCAN+rVV10 refined 1.", "r²SCAN+rVV10": {"a_b_c_A": [5.253, 5.111, 5.123], "angles_deg": [92.1, 92.9, 92.8], "volume_per_cation_site_A3": 34.27, "by_element": {"Al": {"coordination": 4.4, "bond_A": 1.854, "bader_charge_e": 2.58}, "Zr": {"coordination": 6.3, "bond_A": 2.137, "bader_charge_e": 2.69}, "O": {"coordination": 3.1, "bond_A": 2.113, "bader_charge_e": -1.36}}, "mean_stress_in_the_plane_GPa": 3.9, "rms_shift_from_the_pure_phase_A": 0.28, "share_of_Hf_and_Zr_with_eight_bonds_of_those_that_vacancies_allow": 0.46}, "r²SCAN": {"a_b_c_A": [5.271, 5.12, 5.137], "angles_deg": [92.1, 92.9, 92.8]}, "PBEsol": {"a_b_c_A": [5.229, 5.101, 5.112], "angles_deg": [92.0, 93.0, 92.8]}, "LDA": {"a_b_c_A": [5.177, 5.066, 5.073], "angles_deg": [92.1, 93.0, 92.9]}, "gap_eV": {"r²SCAN+rVV10": 4.35, "r²SCAN": 4.39, "PBEsol": 3.9, "LDA": 3.85, "HSE06": 5.46}, "lowest_sites_found": [{"what": "anion vacancy", "bonded_sites": ["Al", "Zr", "Zr", "Zr"], "nearest_dopant_A": 2.5}]}, "best-oriented polar": {"search": "PET-MAD relaxed 22 starts, of which 14 kept this phase, and r²SCAN+rVV10 refined 1.", "not_found": "In r²SCAN+rVV10 it relaxed to a structure nearer to the tetragonal phase. It ended 0.30 Å rms from the pure tetragonal phase, with 1 atom over 0.7 Å from its sites, and 46% of the way to the polar phase. That end lies at +21.0 meV per formula unit from the monoclinic phase."}, "non-polar orthorhombic (Pbcn)": {"not_found": "It wasn't found without stress, so it wasn't tried as a film."}}, "r²SCAN+rVV10_structure_of_the_polar_start's_end": {"cell_A": [[10.611, -0.168, -0.255], [-0.218, 10.222, -0.255], [-0.218, -0.168, 10.188]], "fractional_positions": {"Al": "0.0074 0.0139 0.0150; 0.2227 0.4831 0.2656", "Zr": "0.0110 0.0184 0.5075; 0.9851 0.2393 0.2466; 0.9923 0.2508 0.7720; 0.0323 0.5135 0.0112; 0.0099 0.5114 0.4938; 0.9947 0.7710 0.2683; 0.9840 0.7498 0.7532; 0.2289 0.0068 0.2448; 0.2431 0.0127 0.7391; 0.2575 0.2434 0.0085; 0.2629 0.2472 0.4990; 0.2293 0.5068 0.7427; 0.2891 0.7164 0.0174; 0.2570 0.7319 0.4866; 0.5086 0.0112 0.9958; 0.5116 0.0174 0.5041; 0.4807 0.2470 0.2528; 0.4874 0.2606 0.7646; 0.5324 0.5125 0.9983; 0.5068 0.5118 0.4920; 0.4936 0.7651 0.2726; 0.4814 0.7441 0.7484; 0.7295 0.0098 0.2423; 0.7329 0.0006 0.7558; 0.7595 0.2436 0.9930; 0.7660 0.2415 0.5045; 0.7378 0.4889 0.2609; 0.7346 0.5122 0.7410; 0.7807 0.7470 0.0004; 0.7587 0.7417 0.4934", "O": "0.1311 0.1418 0.1294; 0.1091 0.1378 0.3784; 0.1476 0.1431 0.6298; 0.1028 0.1010 0.8867; 0.0692 0.4013 0.1792; 0.1792 0.4050 0.4230; 0.0644 0.4039 0.6632; 0.1660 0.3809 0.8992; 0.1988 0.5863 0.1221; 0.1081 0.6315 0.3638; 0.1340 0.6422 0.6226; 0.1260 0.6540 0.8832; 0.0750 0.9021 0.1395; 0.1547 0.8863 0.3949; 0.0728 0.9058 0.6723; 0.3825 0.1078 0.1276; 0.3572 0.1030 0.3817; 0.3931 0.1149 0.6332; 0.3535 0.1126 0.8819; 0.3134 0.3471 0.1860; 0.4283 0.3374 0.4286; 0.3203 0.3499 0.6758; 0.4255 0.3448 0.9357; 0.4445 0.6451 0.1124; 0.3539 0.5979 0.3602; 0.3812 0.6114 0.6171; 0.3724 0.5951 0.8726; 0.3206 0.8464 0.1777; 0.4131 0.8468 0.4318; 0.3132 0.8464 0.6645; 0.4029 0.8537 0.9095; 0.6357 0.1427 0.1223; 0.6093 0.1383 0.3741; 0.6474 0.1336 0.6245; 0.6024 0.1347 0.8721; 0.5680 0.4014 0.1725; 0.6740 0.4025 0.4297; 0.5639 0.4101 0.6670; 0.6707 0.3944 0.9021; 0.6918 0.6077 0.1095; 0.6101 0.6329 0.3659; 0.6330 0.6435 0.6183; 0.6182 0.6475 0.8706; 0.5671 0.9038 0.1588; 0.6557 0.8904 0.4034; 0.5642 0.9021 0.6687; 0.6755 0.9049 0.9241; 0.8885 0.1012 0.1121; 0.8592 0.1077 0.3739; 0.8984 0.1204 0.6249; 0.8499 0.1291 0.8638; 0.8210 0.3391 0.1703; 0.9194 0.3491 0.4142; 0.8213 0.3497 0.6764; 0.9269 0.3534 0.9333; 0.9402 0.6449 0.1153; 0.8624 0.6168 0.3686; 0.8831 0.6120 0.6187; 0.8686 0.6161 0.8709; 0.8216 0.8493 0.1809; 0.9145 0.8553 0.4321; 0.8174 0.8454 0.6714; 0.9369 0.8701 0.9173"}}, "notes_on_the_results": {"doubts": ["The cell that is listed as tetragonal is so only on average. It has distorted with the cell's own period, and only 46% of the Hf and Zr that could have eight bonds keep them. An undistorted tetragonal phase would lie higher."]}, "run_times": ["one phase's search with PET-MAD, and its r²SCAN+rVV10 relaxations in our DFT code, 10 runs (95 atoms): 533 to 2,902 s each on 4 vCPUs (AMD EPYC).", "tighter r²SCAN+rVV10 relaxations of the phases in our DFT code, 4 runs (95 atoms): 38 to 101 s each on 8 vCPUs (AMD EPYC, Intel Xeon).", "one phase's r²SCAN+rVV10 relaxations in our DFT code as a clamped film, with starts and steps from PET-MAD, 5 runs (95 atoms): 200 to 645 s each on 8 vCPUs (AMD EPYC, Intel Xeon).", "r²SCAN+rVV10 single points in our DFT code, with a search for lower electronic states and Bader charges (95 atoms): 1,472 s on 8 vCPUs (Intel Xeon).", "the phases, bands and saddle relaxed again in r²SCAN, in our DFT code, with steps from PET-MAD (95 atoms): 314 s on 8 vCPUs (Intel Xeon).", "tighter r²SCAN relaxations of the phases in our DFT code (95 atoms): 153 s on 8 vCPUs (Intel Xeon).", "r²SCAN single points in our DFT code, with a search for lower electronic states (95 atoms): 267 s on 8 vCPUs (Intel Xeon).", "the phases, bands and saddle relaxed again in PBEsol, in our DFT code, with steps from PET-MAD (95 atoms): 196 s on 8 vCPUs (AMD EPYC).", "tighter PBEsol relaxations of the phases in our DFT code (95 atoms): 117 s on 8 vCPUs (Intel Xeon).", "PBEsol single points in our DFT code, with a search for lower electronic states (95 atoms): 52 s on 8 vCPUs (Intel Xeon).", "the phases, bands and saddle relaxed again in LDA, in our DFT code, with steps from PET-MAD (95 atoms): 228 s on 8 vCPUs (Intel Xeon).", "tighter LDA relaxations of the phases in our DFT code (95 atoms): 111 s on 8 vCPUs (AMD EPYC).", "LDA single points in our DFT code, with a search for lower electronic states (95 atoms): 41 s on 8 vCPUs (Intel Xeon).", "HSE06 single points in our DFT code, with a search for lower electronic states (95 atoms): 564 s on 16 vCPUs (AMD EPYC)."]}